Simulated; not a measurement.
{"material": "amorphous SiO₂/largely crystalline HfO₂ with an oxide layer of 50% Lu and 50% Sc", "family": "dipole layers between amorphous silica and largely crystalline hafnia", "design": {"dopant": "Sc", "codopant": "Lu", "share": 50}, "added_cations_1e14_per_cm2": {"Lu": 3.63, "Sc": 3.63}, "method": "Learned potentials made this structure. NEP89 quenched the two films, and PET-MAD relaxed them, and then, with every mass set to 25 u, melted the middle of the stack at 5000 K, held it at 3200 K for 4.5 ps, cooled it to 1400 K in 9 ps and then to 100 K, and relaxed it. r²SCAN at 500 eV (PAW, Γ point, dipole correction) then relaxed it for up to 12 steps, towards 0.12 eV/Å. Atoms tagged 0 stayed where the potentials put them, and those tagged 2 moved as one body. The undoped stacks' and crystalline oxides' values were calculated beforehand in the DFT code, with the same PAW files. A threshold shift is the vacuum step of a blank, which is the same stack with a layer of HfO₂, less this stack's.", "check_against_measurements": "This method missed its check: for six elements, differences between mean shifts were 0.32 V off, where 0.25 was allowed and predicting no change gives 0.44. That supports a large change's direction, and not its size. The other quantities are unchecked. No measured shift was compared for Lu. Measured with Sc alone, in other stacks: −0.05 V for a whole film of its oxide, with fixed charge taken out (Adachi et al., ECS Transactions 11(4), 157, 2007).", "limits": "There is no silicon channel, gate metal or fixed charge, and the layer was put at the interface by hand. The potentials have no explicit long-range electrostatics. PET-MAD's energies favour large dipoles more than r²SCAN's do, so it probably exaggerates differences between layers. The slab's free faces can set its gap. The melt's height is fixed by an assumed volume for each oxide, which the added thickness mostly repeats.", "note": "This is one small glass. Its step scatters from glass to glass by 0.6 to 1.2 V, depending on the layer, so only the mean of many is a prediction. A state's shares are as the DFT code divides it among the atoms, and another division would give other shares.", "zero_of_the_shifts": "The blank only adds HfO₂ to HfO₂, which should shift nothing, yet its vacuum step lies 0.26 ± 0.05 V from that of the stack with no layer, for an unknown cause. So the zero of these shifts is unsure by about that much, and those from the blank were mostly more negative than the measured ones. This layer's mean shift is negative from the blank and positive from the stack with no layer, so the calculation doesn't show which way it moves a threshold.", "threshold_shift_of_all_cells_V": {"mean": -0.151, "standard_error": 0.079, "cells": 128, "mean_from_the_stack_with_no_layer": 0.113}, "r2SCAN": {"vacuum_step_hafnia_less_silica_eV": -1.919, "slab_gap_eV": 3.253, "highest_filled_state_shares": {"O": 0.93, "Si": 0.02, "Hf": 0.0, "Lu": 0.05, "Sc": 0.0}, "lowest_empty_state_shares": {"O": 0.39, "Si": 0.0, "Hf": 0.61, "Lu": 0.0, "Sc": 0.0}, "threshold_shift_V": 0.553, "largest_force_left_eV_per_angstrom": 0.686, "dopants": {"Lu": {"effective_coordination_number": 5.86, "oxygen_bond_angstrom": 2.224, "share_of_its_oxygens_on_Si": 0.43, "share_of_its_oxygens_on_Hf": 0.48}, "Sc": {"effective_coordination_number": 4.5, "oxygen_bond_angstrom": 2.051, "share_of_its_oxygens_on_Si": 0.33, "share_of_its_oxygens_on_Hf": 0.53}}, "Si_O_Si_bridges": 42, "oxygens_on_one_Si": 12, "O_O_bonds": 0}, "structure_from_the_learned_potentials": {"cell_angstrom": [10.5, 10.5, 29.0], "elements": "O O O O O Si Si O Si Si Si Si O O O O O O Si O O O Si O Si Si O Si Si O O O O O O Si O O O O Si O O O O Si Si Si O O O Si Si Si O O O O O O O Si O O O Si O O Si Si O O Hf O O O Hf Hf O O O O Hf O O Hf O O Hf O Hf O O O Hf O O O O O Hf Hf O O O O O O O Hf O O O O O O O Hf Hf Hf Hf O O O O O Hf O O Hf Hf O O Hf Hf O O Hf Hf O Hf Hf O O O Lu O O O Sc O O O Sc O Lu O Sc O Lu O Sc Lu O", "tags": "00011101110100101100001110110011101000110001010010101100001001111000111112211211212111211122221112222112222221121112112221112222221211211211122111111111111111111111", "positions_angstrom": [[0.65, 7.372, 8.683], [7.923, 1.244, 8.912], [8.606, 9.774, 5.899], [2.516, 2.471, 13.165], [3.206, 10.277, 10.824], [8.169, 6.467, 9.967], [7.054, 9.508, 6.342], [6.915, 6.026, 10.9], [8.245, 2.78, 9.237], [6.199, 4.563, 10.78], [3.577, 5.791, 7.274], [5.145, 7.418, 14.959], [9.646, 9.429, 8.207], [1.666, 3.479, 5.347], [8.975, 7.858, 10.197], [0.365, 2.667, 7.445], [0.567, 3.885, 12.005], [3.578, 5.913, 11.381], [6.63, 6.561, 7.077], [2.725, 1.775, 6.969], [2.504, 6.864, 6.675], [7.392, 6.573, 8.522], [1.773, 2.828, 11.737], [1.182, 1.372, 11.319], [8.396, 2.552, 13.653], [6.426, 0.661, 8.649], [5.667, 0.283, 10.015], [9.634, 3.987, 11.27], [10.016, 9.482, 6.639], [9.395, 3.806, 5.574], [9.61, 2.851, 10.096], [9.297, 5.35, 10.43], [5.105, 0.021, 12.744], [0.58, 0.2, 6.456], [6.992, 1.786, 13.47], [1.262, 1.297, 7.458], [8.175, 3.65, 7.887], [7.003, 2.709, 5.648], [7.148, 3.38, 10.283], [4.983, 4.527, 9.732], [0.353, 3.848, 6.298], [1.536, 0.612, 8.887], [5.041, 6.431, 7.366], [4.5, 2.11, 11.429], [3.737, 4.37, 6.528], [4.433, 5.615, 12.744], [5.783, 1.675, 5.957], [3.136, 2.977, 5.963], [8.605, 3.676, 12.496], [4.432, 2.27, 5.23], [6.504, 8.196, 15.453], [7.929, 3.869, 6.301], [3.448, 4.875, 10.104], [1.693, 0.133, 10.401], [6.676, 9.743, 7.915], [6.801, 7.912, 6.172], [5.627, 1.62, 7.592], [6.175, 0.134, 5.516], [3.59, 4.757, 13.796], [0.434, 5.36, 6.915], [0.163, 8.031, 6.222], [10.244, 8.522, 9.419], [0.63, 9.369, 10.525], [5.589, 4.458, 12.309], [3.823, 8.349, 15.125], [0.928, 6.899, 7.128], [2.892, 5.455, 8.706], [7.207, 5.324, 6.19], [4.631, 0.53, 11.262], [2.094, 1.711, 14.58], [2.573, 3.599, 10.558], [1.018, 2.63, 15.368], [2.03, 7.88, 15.9], [1.447, 0.155, 21.757], [10.191, 8.26, 23.767], [4.418, 7.681, 18.066], [8.552, 2.326, 19.564], [3.194, 1.572, 22.24], [3.5, 1.845, 15.445], [9.986, 7.011, 20.185], [6.695, 0.202, 23.712], [6.686, 0.405, 16.243], [10.192, 6.82, 22.244], [2.538, 9.468, 19.871], [5.619, 3.557, 15.316], [6.362, 0.589, 18.14], [4.942, 7.935, 21.953], [5.192, 6.122, 15.928], [1.257, 7.766, 19.557], [7.116, 7.041, 19.956], [4.943, 9.408, 23.342], [8.454, 5.406, 21.758], [3.193, 0.202, 23.713], [8.44, 7.932, 21.956], [3.301, 1.824, 17.558], [3.217, 7.104, 20.145], [8.435, 8.11, 17.805], [6.689, 8.261, 23.77], [4.943, 2.686, 21.95], [6.695, 5.451, 23.712], [4.943, 4.158, 23.341], [1.212, 0.39, 19.436], [6.569, 1.73, 20.136], [10.196, 5.451, 23.717], [3.193, 5.453, 23.715], [3.194, 8.262, 23.768], [8.454, 0.155, 21.758], [1.446, 5.405, 21.758], [10.195, 0.2, 23.715], [1.516, 3.937, 20.005], [10.406, 9.371, 19.679], [8.444, 2.684, 21.955], [3.475, 4.399, 19.997], [1.429, 5.693, 18.966], [10.317, 1.564, 20.224], [1.443, 7.933, 21.957], [6.353, 9.358, 19.29], [9.858, 1.835, 16.074], [3.192, 6.823, 22.242], [6.691, 6.822, 22.244], [1.444, 9.408, 23.343], [1.354, 1.142, 17.587], [5.392, 2.472, 17.993], [1.488, 8.333, 17.69], [4.948, 0.159, 21.757], [10.195, 3.011, 23.764], [8.444, 9.406, 23.342], [6.692, 3.012, 23.766], [1.446, 2.683, 21.953], [1.446, 4.157, 23.342], [8.389, 8.876, 19.652], [3.196, 3.011, 23.767], [3.048, 3.787, 17.51], [5.38, 3.596, 19.713], [6.692, 1.574, 22.242], [9.741, 10.382, 15.976], [0.256, 8.124, 14.983], [8.447, 4.157, 23.342], [3.421, 5.826, 18.391], [2.59, 6.09, 16.429], [4.416, 8.894, 19.602], [10.195, 1.57, 22.241], [4.944, 5.408, 21.756], [2.63, 1.976, 19.774], [8.513, 3.204, 15.155], [4.938, 2.542, 13.445], [8.308, 0.325, 18.866], [8.458, 9.265, 13.964], [10.023, 3.917, 19.647], [7.102, 3.747, 16.594], [5.34, 5.146, 18.399], [7.313, 4.007, 19.731], [7.861, 5.428, 17.277], [10.321, 10.0, 13.947], [5.137, 6.922, 13.379], [8.664, 5.565, 19.313], [8.603, 2.545, 17.571], [3.927, 4.522, 15.731], [9.59, 1.447, 13.851], [6.605, 10.204, 14.248], [4.318, 0.1, 18.287], [8.874, 8.57, 15.849], [6.448, 6.99, 17.633], [1.662, 0.195, 14.33]]}, "structure_after_r2SCAN": {"cell_angstrom": [10.5, 10.5, 29.0], "elements": "O O O O O Si Si O Si Si Si Si O O O O O O Si O O O Si O Si Si O Si Si O O O O O O Si O O O O Si O O O O Si Si Si O O O Si Si Si O O O O O O O Si O O O Si O O Si Si O O Hf O O O Hf Hf O O O O Hf O O Hf O O Hf O Hf O O O Hf O O O O O Hf Hf O O O O O O O Hf O O O O O O O Hf Hf Hf Hf O O O O O Hf O O Hf Hf O O Hf Hf O O Hf Hf O Hf Hf O O O Lu O O O Sc O O O Sc O Lu O Sc O Lu O Sc Lu O", "tags": "00011101110100101100001110110011101000110001010010101100001001111000111112211211212111211122221112222112222221121112112221112222221211211211122111111111111111111111", "positions_angstrom": [[0.65, 7.372, 8.683], [7.923, 1.244, 8.912], [8.606, 9.774, 5.899], [2.328, 2.664, 13.184], [3.215, 10.252, 10.841], [8.186, 6.518, 9.938], [7.054, 9.508, 6.342], [6.987, 6.054, 10.928], [8.184, 2.788, 9.24], [6.207, 4.63, 10.823], [3.577, 5.791, 7.274], [4.899, 7.955, 14.589], [9.646, 9.429, 8.207], [1.666, 3.479, 5.347], [8.971, 7.908, 10.202], [0.365, 2.667, 7.445], [0.568, 3.975, 11.841], [3.377, 5.919, 11.349], [6.63, 6.561, 7.077], [2.725, 1.775, 6.969], [2.504, 6.864, 6.675], [7.392, 6.573, 8.522], [1.728, 2.845, 11.67], [1.176, 1.355, 11.33], [8.232, 2.866, 13.484], [6.426, 0.661, 8.649], [5.61, 0.425, 9.996], [9.634, 4.096, 11.142], [10.016, 9.482, 6.639], [9.395, 3.806, 5.574], [9.554, 2.865, 10.085], [9.352, 5.405, 10.231], [5.379, -0.457, 12.545], [0.58, 0.2, 6.456], [6.728, 2.266, 13.439], [1.262, 1.297, 7.458], [8.175, 3.65, 7.887], [7.003, 2.709, 5.648], [7.065, 3.387, 10.269], [4.984, 4.609, 9.783], [0.353, 3.848, 6.298], [1.536, 0.612, 8.887], [5.041, 6.431, 7.366], [4.424, 1.913, 11.888], [3.737, 4.37, 6.528], [4.296, 5.815, 12.687], [5.783, 1.675, 5.957], [3.136, 2.977, 5.963], [8.538, 3.98, 12.337], [4.432, 2.27, 5.23], [6.212, 8.716, 15.23], [7.929, 3.869, 6.301], [3.422, 4.864, 10.095], [1.717, 0.124, 10.402], [6.676, 9.743, 7.915], [6.801, 7.912, 6.172], [5.627, 1.62, 7.592], [6.175, 0.134, 5.516], [3.567, 4.998, 13.876], [0.434, 5.36, 6.915], [0.163, 8.031, 6.222], [10.256, 8.534, 9.419], [0.647, 9.37, 10.517], [5.477, 4.646, 12.318], [3.562, 8.833, 14.737], [0.928, 6.899, 7.128], [2.892, 5.455, 8.706], [7.207, 5.324, 6.19], [4.674, 0.415, 11.364], [1.812, 2.002, 14.594], [2.665, 3.493, 10.514], [0.615, 2.894, 15.193], [1.836, 8.598, 15.764], [0.76, 0.915, 21.623], [9.505, 9.021, 23.633], [3.854, 8.346, 17.866], [7.888, 3.026, 19.4], [2.508, 2.332, 22.106], [3.141, 2.315, 15.519], [9.334, 7.762, 20.074], [6.009, 0.962, 23.578], [6.049, 0.955, 16.108], [9.506, 7.58, 22.11], [1.882, 10.139, 19.827], [5.448, 4.028, 15.546], [5.615, 1.253, 17.944], [4.256, 8.695, 21.819], [4.948, 6.718, 15.639], [0.613, 8.462, 19.406], [6.448, 7.733, 19.776], [4.257, 10.168, 23.208], [7.768, 6.167, 21.624], [2.507, 0.963, 23.579], [7.754, 8.693, 21.822], [2.573, 2.496, 17.528], [2.568, 7.797, 19.989], [7.832, 8.839, 17.684], [6.003, 9.021, 23.636], [4.256, 3.446, 21.816], [6.008, 6.211, 23.578], [4.257, 4.918, 23.207], [0.548, 1.063, 19.448], [5.924, 2.495, 20.018], [9.51, 6.212, 23.583], [2.507, 6.213, 23.581], [2.508, 9.023, 23.634], [7.768, 0.915, 21.624], [0.759, 6.165, 21.624], [9.509, 0.961, 23.581], [0.864, 4.668, 19.876], [9.743, 10.073, 19.445], [7.757, 3.444, 21.821], [2.848, 5.112, 19.849], [0.752, 6.388, 18.808], [9.61, 2.251, 20.108], [0.756, 8.693, 21.823], [5.679, 10.101, 19.215], [9.549, 2.17, 16.148], [2.505, 7.583, 22.108], [6.004, 7.582, 22.11], [0.757, 10.168, 23.209], [0.564, 1.812, 17.571], [4.501, 3.023, 18.01], [1.054, 8.893, 17.552], [4.262, 0.919, 21.623], [9.509, 3.771, 23.631], [7.757, 10.167, 23.208], [6.005, 3.772, 23.632], [0.76, 3.444, 21.819], [0.759, 4.917, 23.208], [7.706, 9.615, 19.472], [2.509, 3.771, 23.633], [2.306, 4.438, 17.383], [4.732, 4.301, 19.516], [6.006, 2.334, 22.108], [9.244, 10.769, 15.842], [0.055, 8.52, 14.926], [7.76, 4.917, 23.208], [2.756, 6.538, 18.259], [2.318, 6.764, 16.249], [3.753, 9.57, 19.403], [9.508, 2.33, 22.107], [4.258, 6.168, 21.622], [1.955, 2.664, 19.692], [8.458, 3.597, 14.934], [4.667, 2.996, 13.71], [7.603, 1.085, 18.66], [8.347, 9.406, 13.873], [9.374, 4.64, 19.657], [7.2, 4.542, 16.224], [4.631, 5.741, 18.009], [6.671, 4.73, 19.348], [7.576, 6.284, 17.052], [10.084, 10.316, 13.835], [4.943, 7.225, 13.108], [8.074, 6.3, 19.202], [8.289, 3.272, 17.424], [3.787, 5.11, 15.892], [9.27, 1.627, 13.538], [6.614, 10.614, 14.127], [3.573, 0.665, 18.097], [8.664, 8.813, 15.763], [5.882, 7.663, 17.391], [1.44, 0.429, 14.556]]}, "run_times": ["melt and quench of 2 cells with the learned potential PET-MAD, 64 runs (164 atoms): 2,068 to 5,318 s each on 4 vCPUs (AMD EPYC, Intel Xeon).", "r²SCAN relaxation, 128 runs (164 atoms): 130 to 958 s each on 16 vCPUs (AMD EPYC, Intel Xeon).", "HSE06 single point, 4 runs (164 atoms): 495 to 709 s each on 16 vCPUs (AMD EPYC)."]}